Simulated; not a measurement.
{"formula": "CuNiMn4Se8", "space_group": "F-43m", "property": "relaxed structure and formation energy", "method": {"name": "r²SCAN", "program": "dft", "known_error": "On magnetic metals in our tests, it missed measured formation enthalpies by 0.08 eV per atom and volumes by 2% on average. Its competing phases and elements may have used any of our builds. Put on one zero, their energies agreed within 0.13 meV per atom in nine of ten, but about one magnetic run in fifty ended in another state."}, "notes": ["A learned potential took the relaxation's first steps, and DFT finished it. No distortion of lower symmetry was looked for, except any that an order of spins or orbitals brings, so the crystal may be unstable against one.", "The hull is built from a list of measured and predicted phases of these elements, in the same method. Most of those were relaxed by a learned potential and then loosely by DFT, which in a few left the potential's cell as it was.", "In our tests the cohesive energies of 22 transition metals missed by 0.4 eV per atom on average, and a compound carries its elements' errors in proportion.", "The states at the Fermi level are averaged over about 0.1 eV.", "A label such as Se1 counts that element's sites, in the structure's order.", "Our list of phases has no other structure of this formula, so none was compared.", "Without a U, r²SCAN can turn an insulating sulfide or selenide with moments into a metal, as r²SCAN did GaV₄S₈ in our tests, though most such metals had no gap in HSE06 either.", "r²SCAN can give a metal moments that are too large, or that the real one lacks, and can choose the wrong order."], "structure": {"cell": {"a": 10.426}, "sites": [["Cu", "4a", 0, 0, 0], ["Ni", "4c", 0.25, 0.25, 0.25], ["Mn", "16e", 0.6252, 0.6252, 0.6252], ["Se", "16e", 0.3796, 0.3796, 0.3796], ["Se", "16e", 0.8689, 0.8689, 0.8689]], "relaxed_in": "r²SCAN", "before_relaxation": {"source": "a guess, made by putting other elements into another crystal's structure, and relaxing or resizing it with learned potentials", "space_group": "F-43m", "cell": {"a": 10.362}, "sites": [["Cu", "4a", 0, 0, 0], ["Ni", "4c", 0.25, 0.25, 0.25], ["Mn", "16e", 0.625, 0.625, 0.625], ["Se", "16e", 0.3787, 0.3787, 0.3787], ["Se", "16e", 0.8692, 0.8692, 0.8692]]}}, "values": {"formation_energy_eV_per_atom": -0.654, "energy_above_hull_meV_per_atom": 10, "cohesive_energy_eV_per_atom": 3.63, "band_gap_eV": 0.0, "states_at_fermi_level_per_eV_per_atom": 0.48, "unenhanced_sommerfeld_coefficient_mJ_per_K2_per_mol_of_atoms": 1.13, "density_g_per_cm3": 5.71, "volume_Å3_per_atom": 20.24, "magnetic_order": "ferrimagnetic", "kind_of_order_is_decided_in_this_method": true, "net_moment_μB_per_formula_unit": 13.01, "dimensions_of_bonding": 3, "is_polar": false, "nearest_neighbours_Å": {"Ni–Se": 2.34, "Cu–Se": 2.37, "Mn–Se": 2.54}, "neighbours": {"Cu": "4 Se at 2.37 Å [CuSe₄ tetrahedron]", "Ni": "4 Se at 2.34 Å [NiSe₄ tetrahedron]", "Mn": "6 Se (3 at 2.54 and 3 at 2.56 Å) [MnSe₆ octahedron]", "Se1": "1 Ni at 2.34 Å and 3 Mn at 2.56 Å", "Se2": "1 Cu at 2.37 Å and 3 Mn at 2.54 Å"}, "shortest_distances_of_other_pairs_Å": {"Mn–Mn": 3.68}, "lowest_mixture_of_other_formulas": [{"formula": "CuMn2Se4", "space_group": "Fd-3m", "share_of_atoms": 0.5, "formation_energy_eV_per_atom": -0.651, "structure_is_by_analogy": true}, {"formula": "MnSe", "space_group": "F-43m", "share_of_atoms": 0.286, "formation_energy_eV_per_atom": -0.94, "structure_is_from": "the Materials Project"}, {"formula": "NiSe2", "space_group": "Pa-3", "share_of_atoms": 0.214, "formation_energy_eV_per_atom": -0.325, "structure_is_from": "the Materials Project"}], "energy_above_that_mixture_meV_per_atom": 10}, "notes_on_the_results": {"notes": ["Through its 4 Se, Cu shares corners with 12 Mn. Through its 4 Se, Ni shares corners with 12 Mn. Through its 6 Se, Mn shares edges with 6 Mn, and corners with 3 Cu and 3 Ni.", "The formation energy is relative to fcc Cu, ferromagnetic fcc Ni, antiferromagnetic δ-Mn (lower in r²SCAN than its usual form) and trigonal Se.", "The MnSe in the mixture lies 40 meV per atom below its usual form, which is in space group Fm-3m (COD 1541251).", "The relaxed crystal is itself among the listed phases, one built by analogy with a form of CuNiCr₄Se₈."]}, "run_times": {"relaxation_and_ground_state": ["The learned potential PET-OMat, first guess at the structure, which DFT may not use (14 atoms): 8 s on 4 vCPUs (AMD EPYC).", "r²SCAN single point, 2 runs (14 atoms, spin-polarised): 46 s (4×4×4 k-mesh) and 90 s (6×6×6 k-mesh, light settings) on 4 vCPUs (AMD EPYC).", "r²SCAN relaxation, 2 runs (spin-polarised, 5 steps): 16 s (14 atoms, 5×5×5 k-mesh) and 33 s (28 atoms, 64 k-points) on 16 vCPUs (AMD EPYC).", "r²SCAN single point, 2 runs (14 atoms, spin-polarised): 25 s (6×6×6 k-mesh, light settings) and 41 s (7×7×7 k-mesh) on 4 vCPUs (AMD EPYC).", "r²SCAN single point, 11 runs (spin-polarised): from 22 s (14 atoms, 6×6×6 k-mesh, light settings) to 80 s (28 atoms, 108 k-points, light settings) on 16 vCPUs (AMD EPYC), summing to 8.5 min.", "r²SCAN single point with band energies, 2 runs (14 atoms, 7×7×7 k-mesh, spin-polarised): 13 s (bands at 2 k-points) and 26 s (bands at 47 k-points) on 16 vCPUs (AMD EPYC).", "Together these used 2.9 vCPU-hours."]}}